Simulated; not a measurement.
{"formula": "Ag2BiSbTe4", "space_group": "I-4m2", "property": "optical response and colour of a metal", "method": {"name": "r²SCAN+rVV10", "program": "dft", "known_error": "In our tests on 21 metals, its reflectance near 633 nm missed the measured one by 4 percentage points in the median, but by 19 to 28 in copper, TiN and AuAl₂, and in an earlier test by 38 in VN."}, "notes": ["The spectrum is that of independent particles, without local fields or spin–orbit coupling. The free electrons' damping isn't calculated, but taken as 0.1 eV. The transitions between bands are smeared by 0.1 eV, and their lifetimes, which would smooth peaks and dips, are left out.", "A reflectance is a flat surface's at normal incidence, and the colour is that of its mirror reflection in daylight. They and ε are means over polarisations. The film is free-standing and has that mean ε, and the sunlight is AM1.5G. The sphere is far smaller than the wavelength, and a value for a range is a mean over photon energy. The dip is the lowest clear local minimum from 390 to 750 nm, and its place is only rough.", "r²SCAN+rVV10 puts the filled d bands of Ag too high, so any transitions from them begin too low, in a true metal by some tenths of an eV.", "The lowest plasmon is taken as the first energy at which ε₁ rises through zero with an ε₂ under 2, or under 5 if that zero is sharp. The strongest peak of energy loss can lie far higher. Over 8 eV ε₁ often grazes zero, so the plasmon can be many eV wide, and another zero could have counted. Its energy hasn't been tested against measurement.", "The remaining notes are on the crystal's structure and ground state.", "r²SCAN+rVV10 puts Cu's and Ag's filled d levels too high, so such a compound's gap is typically 0.6 to 1.1 eV too narrow, and can close."], "structure": {"cell": {"a": 6.103, "c": 12.244}, "sites": [["Ag", "2a", 0, 0, 0], ["Ag", "2c", 0, 0.5, 0.25], ["Bi", "2b", 0, 0, 0.5], ["Sb", "2d", 0, 0.5, 0.75], ["Te", "4e", 0, 0, 0.2442], ["Te", "4f", 0, 0.5, 0.0007]], "relaxed_in": "r²SCAN+rVV10", "starting_structure": "a calculated one from the Alexandria database"}, "values": {"unscreened_plasma_energy_of_free_electrons_eV": 2.06, "least_unscreened_plasma_energy_over_polarisations_eV": 1.33, "polarisation_of_plasmon_and_onset": "across c", "lowest_plasmon_eV": 15.1, "interband_onset_eV": null, "reflectance_percent": {"450 nm": 70, "550 nm": 65, "633 nm": 66, "650 nm": 67}, "permittivity_at_633_nm": {"ε1": -0.13, "ε2": 28}, "dip_in_reflectance": {"wavelength_nm": 570, "reflectance_percent": 64}, "interband_ε2": {"0.5 eV": 137, "0.75 eV": 63, "1 eV": 43, "1.25 eV": 39, "1.5 eV": 27, "2 eV": 28, "3 eV": 11, "5 eV": 3.9}, "plasmonic_quality_−ε1/ε2_at_633_nm": 0.0, "colour_CIELAB": {"L*": 85, "a*": 1, "b*": -3, "C*": 4}, "sunlight_absorbed_by_an_opaque_piece_percent": 32, "daylight_through_a_10_nm_film_percent": 14, "width_of_hyperbolic_range_eV": 0.0, "absorption_of_a_small_sphere_in_water_um2_per_um3": {"400 to 700 nm": 12, "700 to 1350 nm": 2.7}, "mean_interband_ε2_from_800_to_2500_nm": 54}, "ground_state": {"method": "r²SCAN+rVV10", "program": "dft", "energy_above_hull_meV_per_atom": 57, "magnetic_order": "none"}, "notes_on_the_results": {"notes": ["The free electrons' plasma energy is 2.06 eV (2.3 across c and 1.3 along c). The plasmon is given for light polarised across c, where the crystal conducts best. That polarisation's ε₁ first rises through zero at 6.14 eV, but with an ε₂ of 4.1 that is too damped to count as a plasmon. With such a loss a zero counts only if its width is under a fifth of its energy, and this one's width is 2.93 eV. The lowest zero that is sharp, or has little loss, is the plasmon at 15.10 eV.", "For light polarised across c, the ε₂ of the transitions between bands is already over 1 at 0.3 eV, the lowest energy that is looked at, so no onset is given. A clear window, in which it stays under 1 just above the plasmon, is looked for only where the plasmon lies under 5 eV.", "At 633 nm, by axis, ε is −12 + 17i across c and 23 + 51i along c. Depending on the polarisation, it reflects 67% across c and 64% along c, a contrast of 3 points.", "Between 0.5 and 5 eV, a small sphere of it in water absorbs with its most prominent peak at 4.89 eV, where its cross-section for each volume is 144 μm² per μm³ and ε is −3.1 + 2.1i for the polarisation that absorbs most. The sphere's plasmon needs ε₁ near −3.5 and a small ε₂.", "From 0.47 eV to 2.25 eV, ε₁ is negative for one polarisation and positive for another, and that is the widest of several such stretches. But to count as hyperbolic it has to be larger in size than ε₂ in both, and no such range is 0.05 eV wide. Within that stretch it comes nearest at 1.48 eV, where ε is −27 + 27i across c and 44 + 27i along c."]}, "run_times": {"this_property": ["r²SCAN+rVV10 single point with independent-particle optics (8 atoms, 245 k-points, 129 bands, k·p interpolation between the k-points): 2.1 min on 4 vCPUs (Intel Xeon)."]}}